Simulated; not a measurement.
{"formula": "LaRh3Pt2", "space_group": "P6/mmm", "property": "electric field gradients and quadrupole couplings", "method": {"name": "r²SCAN", "program": "dft", "known_error": "These runs use's own PAW data, which differ from the ground state's."}, "notes": ["The gradients are for atoms at rest. Vzz is the tensor's principal value of largest size. A coupling is the size of eQVzz/h, for the isotope's tabulated quadrupole moment Q (Stone, IAEA, INDC(NDS)-0833, 2021).", "Spin–orbit coupling is left out, which can move the gradients at and beside Pt. In our tests it moved some heavy elements' by next to nothing, and Bi's in Bi₂Se₃ by over half.", "We haven't compared a gradient at Pt with measurement, so the known error doesn't cover it."], "caution": "Some of these results are doubtful; see the notes after them.", "values": {"sites": {"La": {"Vzz_1e21_V_per_m2": 12.9, "asymmetry": 0.0, "isotope": "139La", "quadrupole_coupling_size_MHz": 64.2, "highest_NQR_line_MHz": 13.8}, "Rh": {"Vzz_1e21_V_per_m2": null}, "Pt": {"Vzz_1e21_V_per_m2": -13.6, "asymmetry": 0.0, "Vzz_axis": "along c"}}}, "structure": {"cell": {"a": 5.343, "c": 4.337}, "sites": [["La", "1a", 0, 0, 0], ["Rh", "3g", 0.5, 0, 0.5], ["Pt", "2c", "1/3", "2/3", 0]], "relaxed_in": "r²SCAN", "starting_structure": "a calculated one from the Alexandria database"}, "ground_state": {"method": "r²SCAN", "program": "dft", "energy_above_hull_meV_per_atom": 33, "magnetic_order": "none"}, "notes_on_the_results": {"notes": ["In 10²¹ V/m², Vzz comes out as −0.51 (asymmetry 0.21) at Rh. That isn't given as a value, since it changes much with the k-points.", "By Löwdin's projections in the DFT code, Pt's d orbitals hold 8.91 electrons, and dxy + dx²−y² − (dxz + dyz)/2 − dz² is +0.22, with z along the axis of Vzz. These counts move charge from anions to cations, so they compare only between sites with like neighbours, and to about 0.03 electron. A positive imbalance makes Vzz more positive, but uneven p orbitals, which aren't counted, often outweigh it.", "The gradient at Pt is what is left of large parts that cancel.", "At La, a coarser mesh of k-points may change the gradient by up to a quarter, or by 0.04 × 10²¹ V/m² where it is small."]}, "run_times": {"this_property": ["r²SCAN single point with electric field gradients (6 atoms, 4,275 k-points): 2.2 min on 4 vCPUs (Intel Xeon).", "r²SCAN single point with electric field gradients on a coarser k-mesh as a check (6 atoms, 2,160 k-points): 31 s on 4 vCPUs (Intel Xeon).", "r²SCAN single point (6 atoms, 972 k-points): 14 s on 4 vCPUs (AMD EPYC).", "Together these used 12 vCPU-minutes."]}}